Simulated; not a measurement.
{"formula": "AgInF4", "space_group": "Cmmm", "property": "phonon spectrum", "method": {"name": "harmonic phonons by finite displacements in r²SCAN", "program": "Our DFT code for the forces and phonopy 4.13 for the interpolation, with our own scripts for the force constants and sums", "known_error": "In our tests of r²SCAN, 11 of 136 crystals with a measured structure had an imaginary mode, and in 7 crystals whose lowest mode was at 20i to 73i cm⁻¹, VASP's lay within 9 cm⁻¹ of it."}, "notes": ["The force constants are from frozen waves at 9 distinct wavevectors, on a superlattice that is at least 10 Å across.", "The LO–TO splitting is from Born charges and ε∞ found by perturbation theory in our DFT code with r²SCAN.", "The optical frequencies at Γ are without the shift of the longitudinal modes.", "The zone's boundary is listed only where a wave doubles the cell.", "The dispersion's lines are in the reciprocal axes of the conventional cell, and run from Γ up to the wave that doubles the primitive cell. A point with * is interpolated, which is least sure for the lowest branches, and can make a real mode imaginary. At ζ = 0 the longitudinal modes have their shift for that direction. A mode with * that lies below the lowest calculated one may be the interpolation's own error.", "A negative frequency is an imaginary one.", "Wavevectors q are in the reciprocal axes of the conventional cell.", "The remaining notes are on the crystal's structure and ground state.", "r²SCAN puts Cu's and Ag's filled d levels too high, so such a compound's gap is typically 1 to 2 eV too narrow, and can close."], "caution": "Some of these results are doubtful; see the notes after them.", "values": {"has_imaginary_modes": true, "most_imaginary_frequency_cm-1": -21, "most_imaginary_at": "q = (1, 0, 1/2)", "highest_frequency_cm-1": 572, "optical_frequencies_at_gamma_cm-1": [-15, 68, 82, 122, 137, 158, 197, 198, 217, 297, 354, 366, 368, 497, 504], "highest_longitudinal_frequency_at_gamma_cm-1": 572, "frequencies_at_zone_boundary_cm-1": {"q = (1, 0, 1/2)": [-21, 40, 77, 87, 107, 121, 132, 144, 145, 192, 255, 260, 313, 338, 360, 416, 487, 495], "q = (1, 0, 0)": [2, 8, 11, 19, 67, 95, 126, 158, 166, 175, 198, 241, 297, 364, 365, 418, 505, 507], "q = (1/2, 1/2, 1/2)": [18, 52, 62, 70, 101, 117, 134, 147, 162, 204, 249, 262, 322, 327, 359, 414, 483, 507], "q = (1/2, 1/2, 0)": [28, 38, 51, 52, 82, 90, 114, 139, 157, 192, 201, 225, 297, 365, 369, 382, 494, 547], "q = (0, 0, 1/2)": [44, 49, 74, 102, 109, 112, 113, 150, 150, 204, 251, 272, 311, 356, 358, 417, 486, 492]}, "dispersion_cm-1": {"(ζ, 0, 0)": {"ζ = 0": [-15, 0, 0, 0, 68, 82, 137, 148, 158, 197, 198, 231, 297, 354, 366, 368, 497, 572], "ζ = 1/4*": [13, 19, 21, 56, 62, 84, 138, 140, 157, 196, 199, 230, 297, 355, 365, 372, 496, 568], "ζ = 1/2*": [16, 33, 38, 51, 90, 92, 114, 147, 157, 190, 201, 230, 297, 358, 365, 385, 493, 555], "ζ = 3/4*": [-8, 28, 30, 57, 61, 94, 122, 157, 157, 182, 200, 236, 297, 362, 365, 406, 493, 532], "ζ = 1": [2, 8, 11, 19, 67, 95, 126, 158, 166, 175, 198, 241, 297, 364, 365, 418, 505, 507]}, "(0, ζ, 0)": {"ζ = 0": [-15, 0, 0, 0, 68, 114, 122, 146, 158, 197, 198, 217, 297, 366, 368, 424, 497, 504], "ζ = 1/4*": [-22, 1, 8, 33, 68, 106, 123, 147, 158, 192, 197, 223, 297, 366, 367, 423, 499, 504], "ζ = 1/2*": [-29, 10, 14, 59, 67, 84, 123, 153, 158, 183, 197, 233, 297, 365, 366, 422, 502, 505], "ζ = 3/4*": [-24, 16, 18, 41, 67, 88, 125, 158, 161, 177, 198, 239, 297, 364, 365, 419, 505, 506], "ζ = 1": [2, 8, 11, 19, 67, 95, 126, 158, 166, 175, 198, 241, 297, 364, 365, 418, 505, 507]}, "(0, 0, ζ)": {"ζ = 0": [-15, 0, 0, 0, 68, 82, 122, 137, 158, 198, 217, 250, 297, 354, 368, 444, 497, 504], "ζ = 1/8*": [10, 25, 30, 52, 80, 96, 105, 133, 176, 194, 215, 251, 306, 349, 365, 441, 497, 502], "ζ = 1/4": [26, 49, 64, 76, 82, 87, 123, 152, 181, 181, 226, 257, 322, 341, 360, 432, 496, 496], "ζ = 3/8*": [42, 50, 73, 95, 97, 102, 110, 163, 164, 192, 244, 266, 316, 352, 357, 422, 489, 493], "ζ = 1/2": [44, 49, 74, 102, 109, 112, 113, 150, 150, 204, 251, 272, 311, 356, 358, 417, 486, 492]}}, "density_of_states": {"bin_width_cm-1": 40, "percent_of_modes": [9, 14, 10, 11, 11, 5, 5, 3, 11, 4, 5, 0, 9, 2, 0], "percent_imaginary": 0.5}, "mean_frequency_cm-1": null, "zero_point_energy_meV_per_atom": null, "vibrational_entropy_J_per_K_mol_atoms": null, "isochoric_heat_capacity_J_per_K_mol_atoms": null}, "structure": {"cell": {"a": 7.474, "b": 7.681, "c": 3.363}, "sites": [["Ag", "2a", 0, 0, 0], ["In", "2c", 0.5, 0, 0.5], ["F", "4h", 0.2296, 0, 0.5], ["F", "4i", 0, 0.3277, 0]], "relaxed_in": "r²SCAN", "starting_structure": "a calculated one from the Alexandria database"}, "ground_state": {"method": "r²SCAN", "program": "our DFT code", "energy_above_hull_meV_per_atom": 60, "magnetic_order": "none"}, "notes_on_the_results": {"notes": ["There are imaginary modes at 3 of the 9 wavevectors that were calculated. The lowest calculated mode is 21i cm⁻¹ at q = (1, 0, 1/2). It has 56% of its kinetic energy on F and 44% on In, and moves the atoms mostly along b. F moves furthest. So the crystal would probably distort at 0 K, unless zero-point motion prevents it. Heat can make such a structure stable, which harmonic phonons can't show.", "The sums over the modes don't count as values, since they need every mode to be real. With every imaginary mode, which is 0.5% of all, taken as a real one of the same size, the sums over the zone give a mean frequency of 218 cm⁻¹, a zero-point energy of 40.5 meV per atom, and at 298 K an entropy of 33.4 and a heat capacity of 22.1 J/(K·mol of atoms). The lowest gap in the spectrum runs from 272 to 297 cm⁻¹.", "The remaining notes are on the crystal's structure and ground state.", "Another structure of this formula, one from OQMD in space group P2_1/c, lies 41 meV per atom below the crystal."]}, "run_times": {"this_property": ["Our DFT code, r²SCAN single point, 32 runs: from 9 s (6 atoms, 256 k-points) to 41 s (12 atoms, 128 k-points) on 4 vCPUs, summing to 12 min.", "Our DFT code, r²SCAN single point, 11 runs (24 atoms, 64 k-points): 10 to 28 s each on 16 vCPUs, summing to 3.2 min.", "Our DFT code, r²SCAN DFPT permittivity and Born charges with their ground state (6 atoms, 216 k-points, further k-points of its own for the field's response): 19 s on 16 vCPUs (Intel Xeon).", "phonopy, phonon spectrum and thermal properties from given force constants (6 atoms): 3 s on 4 vCPUs (AMD EPYC).", "phonopy, phonon density of states from given force constants (6 atoms): 3 s on 4 vCPUs (AMD EPYC).", "phonopy, phonon dispersion from given force constants (6 atoms): 2 s on 4 vCPUs (AMD EPYC).", "Together these used 1.7 vCPU-hours."]}}